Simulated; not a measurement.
{"formula": "YAm4O9", "space_group": "Imm2", "property": "electric field gradients and quadrupole couplings", "method": {"name": "r²SCAN", "program": "dft", "known_error": "In our tests on 74 crystals, none a known magnet or with a U, 83 quadrupole couplings lay typically 10% from the measured ones, but small ones can be far off, and in four salts with nearly degenerate d orbitals Fe's Mössbauer splittings were mostly 1.6 to 3 times too large."}, "notes": ["The gradients are for atoms at rest. Vzz is the tensor's principal value of largest size. A coupling is the size of eQVzz/h, for the isotope's tabulated quadrupole moment Q (Stone, IAEA, INDC(NDS)-0833, 2021). A site's number counts its element's sites in the structure's order.", "Spin–orbit coupling is left out, which can move the gradients at and beside Am. In our tests it moved some heavy elements' by next to nothing, and Bi's in Bi₂Se₃ by over half.", "The gradients are those of the magnetic state, whose order, uneven filling of the orbitals or slight distortion can give a site a gradient or an asymmetry that the structure's symmetry forbids. Where it makes a site's atoms differ, the largest is given. An NQR line leaves out the hyperfine field of that order, which would split it.", "The remaining notes are on the crystal's structure and ground state.", "Nearly all the compounds of Am from which the hull is built are copies of like elements' compounds, so a missing competing phase is likelier than usual.", "A partly filled 5f shell has several states in r²SCAN, and a calculation can end in one that is up to 0.1 eV per atom above the lowest, with another gap and another ranking of the magnetic orders. In our tests against measurement, r²SCAN bound trivalent americium too weakly, by about 0.8 eV for each Am atom, and tetravalent by 0.4. So it can make americium divalent where it really isn't.", "r²SCAN can give a metal moments that are too large, or that the real one lacks, and can choose the wrong order."], "caution": "Some of these results are doubtful; see the notes after them.", "structure": {"cell": {"a": 3.787, "b": 19.206, "c": 5.423}, "sites": [["Y", "2a", 0, 0, 0], ["Am", "4d", 0, 0.1991, 0.0505], ["Am", "4d", 0, 0.3954, 0.0552], ["O", "2b", 0, 0.5, 0.2878], ["O", "4d", 0, 0.0824, 0.3039], ["O", "4d", 0, 0.1055, 0.7989], ["O", "4d", 0, 0.2957, 0.3016], ["O", "4d", 0, 0.3042, 0.8013]], "relaxed_in": "r²SCAN", "starting_structure": "a guess, made by putting other elements into another crystal's structure, with its cell estimated from like compounds, by learned potentials and a fit to DFT's volumes"}, "values": {"sites": {"Y": {"Vzz_1e21_V_per_m2": 9.0, "asymmetry": 0.76}, "Am1": {"Vzz_1e21_V_per_m2": null}, "Am2": {"Vzz_1e21_V_per_m2": null}, "O1": {"Vzz_1e21_V_per_m2": -2.49, "asymmetry": 0.29, "Vzz_axis": "along a", "isotope": "17O", "quadrupole_coupling_size_MHz": 1.54, "highest_NQR_line_MHz": 0.455}, "O2": {"Vzz_1e21_V_per_m2": -0.94, "asymmetry": 0.47, "Vzz_axis": "at 50° to its shortest bond (to Y)", "isotope": "17O", "quadrupole_coupling_size_MHz": 0.584, "highest_NQR_line_MHz": 0.169}, "O3": {"Vzz_1e21_V_per_m2": -1.27, "asymmetry": 0.31, "Vzz_axis": "towards a neighbouring Y", "isotope": "17O", "quadrupole_coupling_size_MHz": 0.784, "highest_NQR_line_MHz": 0.231}, "O4": {"Vzz_1e21_V_per_m2": 1.13, "asymmetry": 0.71, "Vzz_axis": "at 14° to its shortest bond (to Am)", "isotope": "17O", "quadrupole_coupling_size_MHz": 0.696, "highest_NQR_line_MHz": 0.193}, "O5": {"Vzz_1e21_V_per_m2": 1.3, "asymmetry": 0.41, "Vzz_axis": "at 28° to its shortest bond (to Am)", "isotope": "17O", "quadrupole_coupling_size_MHz": 0.805, "highest_NQR_line_MHz": 0.234}}}, "ground_state": {"method": "r²SCAN", "program": "dft", "energy_above_hull_meV_per_atom": 45, "magnetic_order": "ferromagnetic", "kind_of_order_is_decided_in_this_method": false}, "notes_on_the_results": {"notes": ["In 10²¹ V/m², Vzz comes out as +30.6 (asymmetry 0.20) at Am1 and +40.1 (asymmetry 0.32) at Am2. That isn't given as a value, since the f shell may be partly filled, and this calculation can't be relied on for which of its orbitals are filled.", "By Löwdin's projections, O1's p orbital along the axis of Vzz holds 1.66 electrons, and the two across it 1.63 each on average; O3's p orbital along the axis of Vzz holds 1.64 electrons, and the two across it 1.60 each on average; O5's p orbital along the axis of Vzz holds 1.57 electrons, and the two across it 1.62 each on average. These counts move charge from anions to cations, so they compare only between sites with like neighbours, and to about 0.03 electron. In our tests an imbalance of under 0.2 electron followed the gradient poorly.", "At Y, a coarser mesh of k-points may change the gradient by up to a quarter, or by 0.04 × 10²¹ V/m² where it is small.", "The remaining notes are on the crystal's structure and ground state.", "The ground state's moments on americium are the spins alone, without the orbital moments that spin–orbit coupling brings. The real moments on americium, and their order, may be quite different, or they may vanish.", "The magnetic order is undecided, since the lowest states are too close to rank with confidence.", "r²SCAN puts the filled 5f levels of americium too high and the empty ones too low, which can close a gap, and then makes its magnetic order unreliable. Such salts are usually insulators, so the real crystal may well have a gap."]}, "run_times": {"this_property": ["r²SCAN single point with electric field gradients, 2 runs (14 atoms, spin-polarised): 2.2 min (480 k-points) and 4.8 min (960 k-points) on 16 vCPUs (Intel Xeon).", "r²SCAN single point (14 atoms, 480 k-points, spin-polarised): 7.6 min on 16 vCPUs (Intel Xeon).", "Together these used 3.9 vCPU-hours."]}}